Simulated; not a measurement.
{"formula": "BaPd2Si", "space_group": "R-3m", "property": "plasma frequency and Fermi velocity", "method": {"name": "r²SCAN", "program": "The DFT code and BoltzTraP2 26.3.1", "known_error": "In our tests on 28 metals, its plasma frequencies missed the measured ones by 13% in the median and were mostly too high, most of all in the magnets Fe and FeSn, at 1.7 and 2.6 times the measured."}, "notes": ["BoltzTraP2 interpolated the bands from 663 irreducible k-points. The sums over the Fermi surface are at 300 K, without spin–orbit coupling. The plasma frequency is Drude's, unscreened. All electrons are taken to have one mean free path λ, which isn't calculated. Correlations that make electrons heavier are left out."], "values": {"plasma_frequency_eV": 5.82, "rms_fermi_velocity_1e5_m_per_s": 7.58, "resistivity_times_mean_free_path_1e-16_ohm_m2": 11.9, "lowest_plasma_frequency_eV": 1.79, "highest_plasma_frequency_eV": 7.01, "resistivity_times_mean_free_path_along_best_axis_1e-16_ohm_m2": 8.29, "resistivity_times_mean_free_path_along_worst_axis_1e-16_ohm_m2": 86.5}, "structure": {"cell": {"a": 4.286, "c": 17.09}, "sites": [["Ba", "3a", 0, 0, 0], ["Pd", "6c", 0, 0, 0.1973], ["Si", "3b", 0, 0, 0.5]], "relaxed_in": "r²SCAN", "starting_structure": "a calculated one from the Alexandria database"}, "ground_state": {"method": "r²SCAN", "program": "dft", "energy_above_hull_meV_per_atom": 42, "magnetic_order": "none"}, "notes_on_the_results": {"notes": ["The plasma frequency is 7.01 eV in the ab plane and 1.79 along c, with a root mean square of 5.82. On their own k-mesh, these sums have 0.51 states per eV and atom at the Fermi level.", "The resistivity times λ is 8.29 × 10⁻¹⁶ Ω m² in the ab plane and 86.5 along c, with a harmonic mean of 11.9.", "The remaining notes are on the crystal's structure and ground state.", "Another structure of this formula, one from OQMD in space group Pnma, lies 38 meV per atom below the crystal."]}, "run_times": {"this_property": ["r²SCAN single point with band energies, 4 runs (4 atoms, 675 k-points): from 13 s (bands at 320 k-points) to 33 s (bands at 264 k-points) on 4 vCPUs (Intel Xeon), summing to 85 s.", "r²SCAN single point with band energies (4 atoms, 675 k-points, bands at 663 k-points): 8 s on 16 vCPUs (Intel Xeon).", "BoltzTraP2, band interpolation and Boltzmann transport, 3 runs (4 atoms, 3 bands): from 10 s (264 irreducible k-points) to 11 s (98 irreducible k-points) on 4 vCPUs (AMD EPYC), summing to 31 s.", "Together these used 9.9 vCPU-minutes."]}}